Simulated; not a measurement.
{"subject": "Diffusion of one W adatom on Ta(110) under 1.5% of biaxial tension", "series": ["Adatoms on Ta(110) under 1.5% of biaxial tension, in which the adatom changes", "W adatoms on Ta(110), under strain, in which the biaxial strain changes"], "substrate": "The cell has Ta₆₄ and one adatom, in 11.58 × 11.58 Å at 109°, and is 22.5 Å high. It was cut from the bcc crystal (a = 3.294 Å in r²SCAN+rVV10), with close-packed rows along x, and its lowest 32 atoms are held. The clean slab was relaxed in each semilocal method, also from one random shake, which found nothing lower by over 0.02 eV. No other reconstruction was tried, whatever the real face does.", "method": {"r²SCAN+rVV10": "Plane-wave PAW in the DFT code, with a cutoff of 450 eV (the middle of a smooth one), 3 × 3 k-points centred on Γ, Gaussian smearing of 0.15 eV extrapolated to zero, and a dipole correction. Spin is collinear, with a free moment. Each site and saddle is converged to 0.03 eV/Å on DFT's own forces, and each saddle's DFT curvature along its path is negative or nearly zero, unless a doubt says otherwise. Forces had an SCF tolerance of 1e-6 eV an atom, which is looser than the default. Each energy had the default, and the program's search for lower electronic states.", "PBEsol": "Converged in the same way at its own lattice constant (-0.4%), with a cutoff of 420 eV. Its points began at r²SCAN+rVV10's, and it had no search of its own for other sites or paths.", "RPBE": "Converged in the same way at its own lattice constant (+1.4%), with a cutoff of 420 eV. Its points began at r²SCAN+rVV10's, and it had no search of its own for other sites or paths.", "search": "The learned potential PET-MAD-S v1.6.0 and then PET-OMAD-S v1.0.0, corrected to this case's 13 r²SCAN+rVV10 points, proposed the structures. From 6 unlike places it found 1 site and traced 2 paths between sites, and 1 exchange with one surface atom, of which DFT followed the lowest if it came within about 0.6 eV of the hops. Every energy here is DFT's, but which sites a saddle joins, and the stability of each point in other directions, rest on that corrected potential. An exchange that DFT didn't follow can still end far below the adatom's lowest site.", "left_out": "The energies have no zero-point or thermal part, and no spin–orbit coupling. The cell is neutral, and the surface has no defects but those named."}, "known_errors": ["No measurement on a strained, capped, alloyed or partly covered metal was compared. Against 87 measured barriers on flat faces, mostly of metals, r²SCAN+rVV10's median error is 26% (0.08 eV), more often too high than too low, which misses our mark of 20%. Between cases that share an adatom or a substrate and differ by over 0.1 eV, it has the right order in 169 of 186 pairs, with a mean error of 47% of the mean difference. The measurements have errors too, and those of different laboratories sometimes differ severalfold. On the 67 that all three have, the median errors are 25% in r²SCAN+rVV10, 26% in PBEsol and 19% in RPBE.", "Against 26 measured adsorption energies of metal atoms, nearly all on metals, r²SCAN+rVV10's median error is 26% (0.53 eV; always guessing the measured median gives 15%), and it binds too strongly in 21. That misses our mark of 10%.", "A harder search from other starts, begun on another potential, was made for 24 random cases of this sort. It changed none of 31 barriers by over 0.03 eV, and 2 more had a value in only one of the searches. Rearranged structures are only met by chance, and it met one over 0.1 eV below the usual search's lowest in 1 of those cases. In one its lowest site was 1.6 eV (20%) higher.", "In 15 random cases on flat metals, two more layers with a finer k-mesh and more vacuum changed barriers by a mean of 0.01 eV (2% of their mean size) and at most 0.03 eV, and adsorption energies by a mean of 0.04 eV (1% or less of their mean size) and at most 0.14 eV. In 1 case the larger cell gave no barrier. In one more the two cells' lowest sites were unlike structures, 2.8 eV apart.", "In 11 random cases on flat metals, a wider cell changed barriers by a mean of 0.01 eV (3% of their mean size) and at most 0.07 eV, and adsorption energies by a mean of 0.04 eV (1% of their mean size) and at most 0.11 eV. In one more the two cells' lowest sites were unlike structures, 1.1 eV apart."], "meanings": "An adsorption energy is from the clean slab and the free atom, and is negative where the atom binds. A barrier for hopping is the highest saddle on the lowest route that was found from the adatom's lowest site to a copy of it, less that site's energy. A structure counts as rearranged, and not as a site, if an atom of the slab has left its place, or if the adatom lies over 2 Å below where it would touch the slab from above (by covalent radii).", "energies_eV": {"barrier for hopping, in the easiest direction": {"r²SCAN+rVV10": 0.856, "PBEsol": 0.858, "RPBE": 0.822}, "adsorption energy": {"r²SCAN+rVV10": -6.543, "PBEsol": -7.35, "RPBE": -6.137}}, "agreement_between_methods": ["The barrier for hopping spans 0.036 eV among these 3 methods, or 4% of their mean size.", "The adsorption energy spans 1.213 eV among these 3 methods, or 18% of their mean size.", "They agree on the sign of each energy that more than one of them gives."], "rates_per_second": {"about": "At 25, 100, 250 and 400 °C, for crossing one copy of that saddle from the site that its barrier counts from, by transition-state theory with no tunnelling or recrossing. Every method takes r²SCAN+rVV10's prefactors, which treat the adatom alone, on a held slab, as a quantum harmonic oscillator. The prefactors haven't been checked against measurements, and an error of 0.1 eV in a barrier changes a rate 49-fold at 25 °C and 5.6-fold at 400 °C.", "hopping, in the easiest direction": {"prefactor": "2.3e12, 2.3e12, 2.3e12, 2.3e12 (from vibrations of 2.1, 3.3 and 4.8 THz at the site, and 3.1 and 4.8 THz across the saddle)", "r²SCAN+rVV10": "7.8e-3, 6.3e0, 1.3e4, 8.9e5", "PBEsol": "7.2e-3, 5.9e0, 1.2e4, 8.6e5", "RPBE": "2.9e-2, 1.8e1, 2.8e4, 1.6e6", "fastest_over_slowest": "4.1, 3.1, 2.2, 1.9"}}, "routes_in_r²SCAN+rVV10": {"barrier for hopping, in the easiest direction": "Routes of this height span the whole plane. On the corrected potential one of them has 1 move, of 2.9 Å, and advances by (-1.0, 2.7) Å."}, "sites_and_saddles_in_r²SCAN+rVV10": {"lowest site": {"place": "a long bridge (the lattice's own site)", "nearest_neighbours_A": "2 Ta at 2.49, 2 Ta at 2.76", "height_over_the_clean_slab's_outermost_atom_A": 1.64, "most_displaced_atom_of_the_slab": "Ta, by 0.15 Å", "adatom's_Bader_charge_e": -0.7, "adatom's_Hirshfeld_moment_muB": 0.0, "change_in_the_work_function_eV": -0.33, "atoms_around_the_adatom_A": "W 0.00 0.00 0.00; Ta -1.04 -1.47 -1.71; Ta 1.04 1.47 -1.71; Ta 1.88 -1.33 -1.51; Ta -1.88 1.33 -1.51; Ta 0.00 0.00 -3.89"}, "saddle of the hop": {"energy_over_the_lowest_site_eV": 0.856, "place": "a short bridge", "nearest_neighbours_A": "2 Ta at 2.43", "height_over_the_clean_slab's_outermost_atom_A": 1.8, "most_displaced_atom_of_the_slab": "Ta, by 0.22 Å", "adatom's_Bader_charge_e": -0.59, "adatom's_Hirshfeld_moment_muB": 0.53, "cell's_moment_muB": 0.58, "change_in_the_work_function_eV": -0.36, "adatom's_rough_share_of_the_motion_along_the_path": 0.91, "atoms_around_the_adatom_A": "W 0.00 0.00 0.00; Ta -0.53 1.46 -1.87; Ta 0.53 -1.46 -1.87; Ta 2.27 1.24 -1.68; Ta -2.28 -1.24 -1.68; Ta 3.45 -1.40 -1.78; Ta -3.46 1.39 -1.78"}}, "clean_surface": {"work_function_eV": {"r²SCAN+rVV10": 4.93, "PBEsol": 4.83, "RPBE": 4.6}, "top_layer's_d_band_centre_from_the_Fermi_level_eV": {"r²SCAN+rVV10": {"Ta": 1.22}}}, "free_atom": {"moment_muB": {"r²SCAN+rVV10": 6.0, "PBEsol": 6.0, "RPBE": 6.0}, "note": "Each is that method's lowest state, while the real atom has 4 unpaired electrons (by ASE's table)."}, "run_times": ["r²SCAN+rVV10 relaxation of a bulk metal in the DFT code (1 atoms): 12 s on 8 vCPUs (AMD EPYC).", "r²SCAN+rVV10 relaxation of a clean slab (64 atoms): 975 s on 16 vCPUs (AMD EPYC).", "search for sites and paths on the learned potential PET-MAD-S v1.6.0 (65 atoms): 137 s on 8 vCPUs (AMD EPYC).", "r²SCAN+rVV10 single points that steer the search in the DFT code, 3 runs (65 atoms): 815 to 4,085 s each on 16 vCPUs (AMD EPYC, Intel Xeon).", "search for sites and paths on the learned potential PET-OMAD-S v1.0.0, corrected to the DFT points so far, 3 runs (65 atoms): 79 to 292 s each on 8 vCPUs (AMD EPYC).", "r²SCAN+rVV10 points that settle a minimum, and its search for lower states, in the DFT code (65 atoms): 2,986 s on 16 vCPUs (AMD EPYC).", "convergence of a site or saddle in the DFT code, with no result as it ran out of memory: 1,343 s on 16 vCPUs (Intel Xeon).", "r²SCAN+rVV10 points that settle a saddle, and its search for lower states, in the DFT code (65 atoms): 1,382 s on 32 vCPUs (Intel Xeon).", "r²SCAN+rVV10 single point of a clean slab, with the search for lower states, in the DFT code (64 atoms): 999 s on 16 vCPUs (AMD EPYC).", "r²SCAN+rVV10 states of a free atom in the DFT code (1 atoms): 31 s on 8 vCPUs (AMD EPYC).", "r²SCAN+rVV10 single points for the adatom's vibrations in the DFT code, 2 runs (65 atoms): 570 to 3,539 s each on 16 vCPUs (AMD EPYC, Intel Xeon).", "PBEsol relaxation of a bulk metal in the DFT code (1 atoms): 8 s on 8 vCPUs (AMD EPYC).", "PBEsol relaxation of a clean slab, 2 runs (64 atoms): 60 to 482 s each on 16 vCPUs (AMD EPYC, AMD EPYC 9755).", "PBEsol single point of a clean slab, with the search for lower states, in the DFT code (64 atoms): 620 s on 16 vCPUs (Intel Xeon).", "PBEsol states of a free atom in the DFT code (1 atoms): 13 s on 8 vCPUs (AMD EPYC).", "PBEsol points that settle a minimum, and its search for lower states, in the DFT code (65 atoms): 854 s on 16 vCPUs (AMD EPYC).", "PBEsol points that settle a saddle, and its search for lower states, in the DFT code (65 atoms): 2,315 s on 16 vCPUs (Intel Xeon).", "RPBE relaxation of a bulk metal in the DFT code (1 atoms): 9 s on 8 vCPUs (AMD EPYC).", "RPBE relaxation of a clean slab, 2 runs (64 atoms): 84 to 898 s each on 16 vCPUs (Intel Xeon, Intel Xeon 6975P-C).", "RPBE single point of a clean slab, with the search for lower states, in the DFT code (64 atoms): 515 s on 16 vCPUs (AMD EPYC).", "RPBE states of a free atom in the DFT code (1 atoms): 13 s on 8 vCPUs (AMD EPYC).", "RPBE points that settle a minimum, and its search for lower states, in the DFT code (65 atoms): 1,292 s on 16 vCPUs (AMD EPYC).", "RPBE points that settle a saddle, and its search for lower states, in the DFT code (65 atoms): 893 s on 16 vCPUs (AMD EPYC)."]}